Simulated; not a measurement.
{"formula": "TbSeBr", "space_group": "Pmmn", "property": "band gap", "method": {"name": "HSE06, without phonons or spin–orbit coupling", "program": "our DFT code", "known_error": "In our tests on six semiconductors with 4f electrons in the core, HSE06's gap was narrower than the measured one, mostly an edge of absorption, by 0.35 eV on average and by up to 0.6."}, "notes": ["Real 4f levels can lie within the gap, and absorb light below it.", "The remaining notes are on the crystal's structure and ground state.", "Tb is calculated as trivalent, with its 4f electrons held in the core, so their moment and levels are left out. Its PAW file is pslibrary's, regenerated with an added f projector that was set by agreement with VASP."], "structure": {"origin_choice": 2, "cell": {"a": 4.126, "b": 5.637, "c": 7.937}, "sites": [["Tb", "2a", 0.25, 0.25, 0.1464], ["Se", "2b", 0.25, 0.75, 0.105], ["Br", "2b", 0.25, 0.75, 0.6118]], "relaxed_in": "r²SCAN+rVV10", "starting_structure": "a calculated one, made by putting other elements into a structure from the Materials Project or the Crystallography Open Database and relaxing it with the learned potential PET-OMat"}, "values": {"band_gap_eV": 3.18, "gap_type": "direct", "valence_top_at": "Γ", "conduction_bottom_at": "Γ", "least_direct_gap_eV": 3.18}, "ground_state": {"method": "r²SCAN+rVV10", "program": "our DFT code", "energy_above_hull_meV_per_atom": 8, "band_gap_eV": 2.68, "magnetic_order_without_4f_moments": "none"}, "run_times": {"this_property": ["Our DFT code, HSE06 single point with band energies (6 atoms, 64 k-points, bands at 1 k-point): 36 s on 16 vCPUs (Intel Xeon 6975P-C)."]}}